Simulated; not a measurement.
{"series": "A free film of polar orthorhombic (Pca2₁) HfO2 with (001) faces, 6 layers of cations thick, at -1.5% biaxial strain", "what_changes": "what cancels the polarisation's bound charge", "about": "These values are gathered from the members' own records, and the series may have further members that aren't given here. A pair of members is compared in the methods that have both. The methods disagree on it if two put it in opposite orders, each by more than any stated margin, and it's otherwise too close to tell if one is within that margin. Signs are counted likewise. A percentage is null where the mean size is within the margin. Agreement between methods doesn't show that they're right.", "quantities": [{"quantity": "the film's gap, in eV", "methods_and_checks": [{"for": ["nothing"], "about": "Single points, in VASP unless another code is named, on r²SCAN+rVV10 structures that the learned potential PET-MAD searched, at 0 K with static nuclei. One-shot HSE06 is HSE06's energy and levels on r²SCAN+rVV10's orbitals, without self-consistency. The crystals' ionisation energies in HSE06, one-shot or self-consistent, against 9 from photoemission on oxides and GaN: 7% off on average (our mark is 10%), and 3 are too large in size; the changes between them are 71% off (mark 50%), and 24 of 27 go the right way. This missed our marks. A search with twice the effort, from another seed, found a lower form, by over 0.02 J/m², in 0 of 40 bare films that keep their phase. The largest gain was 0.00 J/m², or 0% of their mean surface energy. The records give the forms so found, but a film with no such start may have missed as much. One-shot gaps are wider than self-consistent ones by 10% in TiO2, 32% in CeO2, and within 5% of them in our other compounds that had both."}, {"for": ["1 × (OH⁻ added on the polarisation's positive face and H⁺ added on its negative one)"], "about": "Single points, in VASP unless another code is named, on r²SCAN+rVV10 structures that the learned potential PET-MAD searched, at 0 K with static nuclei. One-shot HSE06 is HSE06's energy and levels on r²SCAN+rVV10's orbitals, without self-consistency. The crystals' ionisation energies in HSE06, one-shot or self-consistent, against 9 from photoemission on oxides and GaN: 7% off on average (our mark is 10%), and 3 are too large in size; the changes between them are 71% off (mark 50%), and 24 of 27 go the right way. This missed our marks. A search with twice the effort, from another seed, found a lower form, by over 0.02 J/m², in 3 of 34 films with an ending or moved ions that keep their phase. The largest gain was 0.09 J/m², or 8% of their mean surface energy. The records give the forms so found, but a film with no such start may have missed as much. With hydrogen on the faces, the levels depend on which of several nearly tied arrangements is lowest. In 33 of our first 94 watered films with several forms, those within 0.1 eV of each other differed by over 0.5 eV in the vacuum's step, and by up to 1.9 eV, or 30% of an ionisation energy. One-shot gaps are wider than self-consistent ones by 10% in TiO2, 32% in CeO2, and within 5% of them in our other compounds that had both."}], "members": [{"member": "nothing", "note": "It has left its phase, as it was cut.", "r²SCAN+rVV10": 4.22, "one-shot HSE06": 5.44, "HSE06": 5.32}, {"member": "1 × (OH⁻ added on the polarisation's positive face and H⁺ added on its negative one)", "r²SCAN+rVV10": 3.71, "one-shot HSE06": 4.93, "HSE06": 4.9}], "agreement": {"margin": 0.05, "all methods": {"on_each_member's_sign": {"agree": 2, "disagree": 0}, "on_each_pair's_order": {"agree": 1, "disagree": 0}}, "one-shot HSE06 against r²SCAN+rVV10": {"on_each_member's_sign": {"agree": 2, "disagree": 0}, "on_each_pair's_order": {"agree": 1, "disagree": 0}, "mean_difference": 1.22, "mean_absolute_difference_as_percent_of_the_mean_size": 30.8, "mean_absolute_difference_in_changes_between_members_as_percent_of_their_mean_size": 0.0}, "HSE06 against r²SCAN+rVV10": {"on_each_member's_sign": {"agree": 2, "disagree": 0}, "on_each_pair's_order": {"agree": 1, "disagree": 0}, "mean_difference": 1.15, "mean_absolute_difference_as_percent_of_the_mean_size": 28.9, "mean_absolute_difference_in_changes_between_members_as_percent_of_their_mean_size": 17.6}}}, {"quantity": "the vacuum's level beside the polarisation's negative face, over that beside its positive one, in eV", "methods_and_checks": [{"for": ["nothing"], "about": "Single points, in VASP unless another code is named, on r²SCAN+rVV10 structures that the learned potential PET-MAD searched, at 0 K with static nuclei. One-shot HSE06 is HSE06's energy and levels on r²SCAN+rVV10's orbitals, without self-consistency. It hasn't been checked against measurements. A search with twice the effort, from another seed, found a lower form, by over 0.02 J/m², in 0 of 40 bare films that keep their phase. The largest gain was 0.00 J/m², or 0% of their mean surface energy. The records give the forms so found, but a film with no such start may have missed as much."}, {"for": ["1 × (OH⁻ added on the polarisation's positive face and H⁺ added on its negative one)"], "about": "Single points, in VASP unless another code is named, on r²SCAN+rVV10 structures that the learned potential PET-MAD searched, at 0 K with static nuclei. One-shot HSE06 is HSE06's energy and levels on r²SCAN+rVV10's orbitals, without self-consistency. It hasn't been checked against measurements. A search with twice the effort, from another seed, found a lower form, by over 0.02 J/m², in 3 of 34 films with an ending or moved ions that keep their phase. The largest gain was 0.09 J/m², or 8% of their mean surface energy. The records give the forms so found, but a film with no such start may have missed as much. With hydrogen on the faces, the levels depend on which of several nearly tied arrangements is lowest. In 33 of our first 94 watered films with several forms, those within 0.1 eV of each other differed by over 0.5 eV in the vacuum's step, and by up to 1.9 eV, or 30% of an ionisation energy."}], "members": [{"member": "nothing", "note": "It has left its phase, as it was cut.", "r²SCAN+rVV10": 0.0, "r²SCAN": 0.0, "PBEsol": 0.0, "LDA": 0.0}, {"member": "1 × (OH⁻ added on the polarisation's positive face and H⁺ added on its negative one)", "r²SCAN+rVV10": 0.36, "r²SCAN": 0.35, "PBEsol": 0.33, "LDA": 0.34}], "agreement": {"margin": 0.05, "all methods": {"on_each_member's_sign": {"agree": 1, "disagree": 0, "too_close_to_tell": 1}, "on_each_pair's_order": {"agree": 1, "disagree": 0}}, "r²SCAN against r²SCAN+rVV10": {"on_each_member's_sign": {"agree": 1, "disagree": 0, "too_close_to_tell": 1}, "on_each_pair's_order": {"agree": 1, "disagree": 0}, "mean_difference": -0.005, "mean_absolute_difference_as_percent_of_the_mean_size": 2.8, "mean_absolute_difference_in_changes_between_members_as_percent_of_their_mean_size": 2.8}, "PBEsol against r²SCAN+rVV10": {"on_each_member's_sign": {"agree": 1, "disagree": 0, "too_close_to_tell": 1}, "on_each_pair's_order": {"agree": 1, "disagree": 0}, "mean_difference": -0.015, "mean_absolute_difference_as_percent_of_the_mean_size": 8.3, "mean_absolute_difference_in_changes_between_members_as_percent_of_their_mean_size": 8.3}, "LDA against r²SCAN+rVV10": {"on_each_member's_sign": {"agree": 1, "disagree": 0, "too_close_to_tell": 1}, "on_each_pair's_order": {"agree": 1, "disagree": 0}, "mean_difference": -0.01, "mean_absolute_difference_as_percent_of_the_mean_size": 5.6, "mean_absolute_difference_in_changes_between_members_as_percent_of_their_mean_size": 5.6}}}]}